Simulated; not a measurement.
{"formula": "SrCu2S2", "space_group": "I4_1/amd", "property": "effective masses", "method": {"name": "r²SCAN without spin–orbit coupling or phonons, as the bare bands' conductivity masses, averaged over each edge's carriers at 300 K", "program": "The DFT code and BoltzTraP2 26.3.1", "known_error": "In our tests against HSE06 with spin–orbit coupling, r²SCAN's mean masses were 8% off for the electrons of 12 semiconductors and 13% off for the holes of nine, which were mostly too light."}, "notes": ["A carrier's mass is the harmonic mean over directions.", "The distance to the next band is the least at one k-point, among the states within 0.1 eV of the edge.", "Spin–orbit coupling splits a degenerate valence top, and can make the holes' density-of-states mass lighter.", "Coordinates of k are in the reciprocal axes of the conventional cell.", "The remaining notes are on the crystal's structure and ground state.", "r²SCAN puts Cu's and Ag's filled d levels too high, so such a compound's gap is typically 0.6 to 1.1 eV too narrow, and can close."], "caution": "Some of these results are doubtful; see the notes after them.", "structure": {"origin_choice": 2, "cell": {"a": 6.073, "c": 11.984}, "sites": [["Sr", "4a", 0, 0.75, 0.125], ["Cu", "8d", 0, 0, 0.5], ["S", "8e", 0, 0.25, 0.1238]], "relaxed_in": "r²SCAN", "starting_structure": "a calculated one, made by putting other elements into a structure from the Materials Project or the Crystallography Open Database and relaxing it with the learned potential PET-OMat"}, "values": {"electron_mass_mₑ": 0.46, "electron_masses_by_direction_mₑ": {"in the ab plane": 0.56, "along c": 0.34}, "electron_density_of_states_mass_mₑ": 0.93, "effective_density_of_conduction_states_at_300_K_per_cm3": 2.3e+19, "conduction_bottom_at": "zone-boundary point k = (0, 0, 1)", "distance_to_the_next_conduction_band_eV": 0.0, "hole_mass_mₑ": 0.97, "hole_masses_by_direction_mₑ": {"in the ab plane": 0.68, "along c": 6.0}, "hole_density_of_states_mass_mₑ": 2.6, "effective_density_of_valence_states_at_300_K_per_cm3": 1e+20, "valence_top_at": "Γ", "distance_to_the_next_valence_band_eV": 0.0}, "ground_state": {"method": "r²SCAN", "program": "dft", "energy_above_hull_meV_per_atom": 42, "magnetic_order": "none"}, "notes_on_the_results": {"notes": ["Two bands meet at the conduction bottom, to within 5 meV.", "Two bands meet at the valence top, to within 5 meV.", "HSE06 puts the conduction bottom at Γ, so the electrons' masses may differ from these.", "The remaining notes are on the crystal's structure and ground state.", "Another structure of this formula, one built by analogy in space group Pnma, lies 30 meV per atom below the crystal."]}, "run_times": {"this_property": ["r²SCAN single point with band energies, 2 runs (10 atoms, 75 k-points): 6 s (bands at 1 k-point) and 11 s (bands at 30 k-points) on 4 vCPUs (AMD EPYC).", "r²SCAN single point with band energies, 5 runs (10 atoms, 75 k-points): from 6 s (bands at 245 k-points) to 17 s (bands at 249 k-points) on 16 vCPUs (AMD EPYC), summing to 59 s.", "BoltzTraP2, band interpolation and Boltzmann transport (10 atoms, 7 bands, 619 irreducible k-points): 10 s on 4 vCPUs (AMD EPYC).", "Together these used 18 vCPU-minutes."]}}